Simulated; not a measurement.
{"formula": "Sb5O7I", "space_group": "P2_1/c", "property": "the gap in a hybrid whose exact exchange follows the crystal's screening at every distance", "method": {"name": "a range-separated dielectric-dependent hybrid, starting from the crystal as relaxed in r²SCAN+rVV10", "program": "dft", "run_in": "DD-RSH-CAM with spin–orbit coupling", "in_general": "DD-RSH-CAM (Chen et al., 2018, Phys. Rev. Materials 2, 073803) has full exact exchange at short range, and at long range a share 1/ε∞, by r²SCAN. Elements beyond Ni bring spin–orbit coupling, except beside some lanthanides. Zero-point motion is omitted. On 37 semiconductors without O or Cu, at measured cells, its mean error was 0.16 eV, and plain HSE06's 0.22. Many oxides' gaps are 0.5 to 1 eV too wide. The DFT code gives the permittivity, the screening and the levels. Our own scripts fit the range, and find the band edges, taking levels between the k-mesh's points from a like hybrid of shorter range."}, "structure": {"cell": {"a": 6.77, "b": 12.652, "c": 13.475, "beta": 121.19}, "sites": [["Sb", "4e", 0.0424, 0.2363, 0.0963], ["Sb", "4e", 0.3268, 0.241, 0.4332], ["Sb", "4e", 0.3263, 0.5506, 0.0814], ["Sb", "4e", 0.3308, 0.548, 0.5721], ["Sb", "4e", 0.3441, 0.7438, 0.2581], ["O", "4e", 0.0189, 0.6116, 0.5025], ["O", "4e", 0.102, 0.6709, 0.0418], ["O", "4e", 0.3383, 0.2479, 0.5869], ["O", "4e", 0.3964, 0.6681, 0.4948], ["O", "4e", 0.4578, 0.633, 0.7147], ["O", "4e", 0.4754, 0.6164, 0.004], ["O", "4e", 0.4804, 0.1383, 0.2766], ["I", "4e", 0.0318, 0.0051, 0.7446]], "relaxed_in": "r²SCAN+rVV10", "starting_structure": "a measured one from the Crystallography Open Database"}, "values": {"band_gap_by_DD-RSH-CAM_in_eV": 3.97, "excess_of_the_least_direct_gap_over_the_band_gap_by_DD-RSH-CAM_in_eV": 0, "electronic_permittivity_by_r²SCAN": 5.03, "inverse_range_of_the_screening_in_Å⁻¹": 1.26}, "notes_on_the_results": {"notes": ["The DFT code calculated the crystal as relaxed in r²SCAN+rVV10, with no atom moved, and made its orbitals self-consistent in the dielectric-dependent hybrid DD-RSH-CAM. Here its share of exact exchange falls from 100% at short range to 19.9% at long range, and the rest is PBE's. The share is half way down when two electrons are 0.38 Å apart.", "The share at long range is the inverse of the electronic permittivity, which by perturbation theory in r²SCAN is 5.03, the mean of the principal values 4.93, 4.94 and 5.20.", "The inverse range, μ = 1.26 Å⁻¹, is fitted to the screening, as calculated at 2254 wavevectors in the random-phase approximation on r²SCAN's bands.", "Band gap in DD-RSH-CAM, with spin–orbit coupling: 3.97 eV, direct, at Γ. Without the coupling the band gap is 4.16 eV. The change that the coupling makes was found on a coarser k-mesh."]}, "run_times": {"this_calculation": ["r²SCAN DFPT permittivity and Born charges with their ground state (52 atoms, 16 k-points, further k-points of its own for the field's response): 85 s on 16 vCPUs (AMD EPYC).", "RPA@r²SCAN dielectric matrix at one q-point with its ground state (52 atoms, 2 k-points, 4,119 empty bands, 100 eV screening cutoff): 9.1 min on 16 vCPUs (AMD EPYC).", "DD-RSH-CAM single point, 2 runs (52 atoms): 2.1 min (4 k-points) and 4.1 min (6 k-points) on 32 vCPUs (AMD EPYC).", "DD-RSH-CAM's screened stand-in single point with band energies, 2 runs (52 atoms, bands at 7 k-points): 9.8 min (4 k-points) and 15 min (6 k-points) on 32 vCPUs.", "r²SCAN+SOC single point with band energies (52 atoms, 12 k-points, with a search for the band edges over many further k-points): 81 s on 16 vCPUs (AMD EPYC).", "DD-RSH-CAM+SOC single point (52 atoms, 4 k-points): 3.5 h on 32 vCPUs (Intel Xeon).", "DD-RSH-CAM's screened stand-in+SOC single point with band energies (52 atoms, 4 k-points, bands at 1 k-point): 36 min on 32 vCPUs (AMD EPYC).", "Together these used 150 vCPU-hours."]}}